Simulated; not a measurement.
{"material": "amorphous Sc₀.₆Hf₀.₄O₁.₇ on 4H-SiC", "family": "amorphous insulators on GaN and silicon carbide", "design": {"channel": "4H-SiC", "host": "Sc", "guest": "Hf", "share": 0.4, "nitrogen": 0}, "what": "one periodic stack of amorphous Sc₀.₆Hf₀.₄O₁.₇ and 4H-SiC(0001), with two interfaces", "formula": "Hf15Sc22C120H24O75Si120", "method": "Quenched from the melt with the learned potential PET-MAD, and partly relaxed in r²SCAN with the channel's inner planes held. The barriers use this stack's line-up, HSE06 edges for the channel, and dielectric-dependent PBE0 edges for the vibrating glass. The channel is two mirrored halves, whose backs are capped with hydrogen and face each other across a gap.", "check_against_measurements": {"summary": "Barriers for holes were compared with 18 photoemission values from three groups, mostly of simple oxides on GaN. A change of insulator within one group's values was 0.63 eV off, against 1.03 eV for predicting no change, but among the metal oxides alone it was hardly better than predicting no change. Barriers for electrons failed the same check (1.6 eV off, no better than no change), and oxynitrides, the interface's own dipole and the other properties are unchecked.", "properties": {"barrier for holes": {"bar": "missed, with an error in a change of 0.63 eV, where 0.5 was allowed and predicting no change gives 1.03", "least_change_taken_as_resolved": "0.65 eV"}}, "failed": {"barrier for electrons": "an error in a change of 1.63 eV, against a bar of 0.50 and 1.60 for predicting no change"}}, "known_limit": "Against 12 measured cases on GaN and SiC, ten of this method's conduction edges were within about 0.8 eV, as often high as low. MgO's was about 3 eV too low, and that of an oxide of Al and Ti 1.5 eV too high. So a change in the barrier for electrons between insulators was no better than predicting none.", "caveats": ["By our own rule, a cell is partly crystallised if its cations' strongest Bragg peak is over half a perfect crystal's. Glassy ones have 0.15 to 0.4 of it, and some lie between.", "The hybrid's gaps of these glasses can miss those of real films by about 2 eV either way. Silica's is 9.9 eV against a measured 8.9 (Afanas'ev and Stesmans, 2000), and MgO's barriers on GaN are 2.3 eV for holes and 0.1 for electrons, against a measured 1.2 and 2.8 (Supardan and colleagues, 2019)."], "quench_ps": 13.8, "partly_crystallised": false, "strongest_bragg_peak_of_the_cations": 0.302, "barriers_ev": {"electrons": 0.633, "holes": 2.333}, "r2scan_gap_at_one_k_point_ev": 2.697, "largest_force_left_ev_angstrom": 0.045, "structure_from_learned_potential": {"lattice_angstrom": [[9.228, 5.328, 0.0], [-9.228, 5.328, 0.0], [0.0, 0.0, 43.537]], "sites_fractional": [["Si", 0.0037, 0.5086, 0.6304], ["Si", 0.1671, 0.8393, 0.6307], ["Si", 0.9987, 0.0034, 0.6301], ["Si", 0.1644, 0.3384, 0.6301], ["Si", 0.3372, 0.6771, 0.6309], ["Si", 0.3329, 0.1721, 0.6309], ["Si", 0.4951, 0.5031, 0.6303], ["Si", 0.6677, 0.8381, 0.6278], ["Si", 0.5017, 0.007, 0.6301], ["Si", 0.667, 0.3391, 0.6288], ["Si", 0.8321, 0.6689, 0.6294], ["Si", 0.832, 0.1722, 0.6294], ["C", 0.1691, 0.6739, 0.6159], ["C", 0.3335, 0.0052, 0.6162], ["C", 0.1661, 0.1706, 0.6159], ["C", 0.3309, 0.5061, 0.6156], ["C", 0.5016, 0.8403, 0.6149], ["C", 0.4984, 0.3371, 0.6155], ["C", 0.6652, 0.6684, 0.6153], ["C", 0.8348, 0.0052, 0.6148], ["C", 0.6658, 0.1715, 0.6149], ["C", 0.8353, 0.5045, 0.6151], ["C", 0.9997, 0.8369, 0.6158], ["C", 0.9996, 0.3396, 0.6155], ["Si", 0.1671, 0.6678, 0.5722], ["Si", 0.3333, 0.0008, 0.5722], ["Si", 0.1666, 0.1673, 0.5721], ["Si", 0.3327, 0.5012, 0.5721], ["Si", 0.4999, 0.8344, 0.5717], ["Si", 0.4992, 0.3337, 0.572], ["Si", 0.6662, 0.6664, 0.5717], ["Si", 0.8339, 0.001, 0.5716], ["Si", 0.6663, 0.1672, 0.5716], ["Si", 0.8339, 0.5007, 0.5717], ["Si", 0.0001, 0.8339, 0.572], ["Si", 0.0001, 0.3347, 0.572], ["C", 0.1667, 0.5, 0.5573], ["C", 0.3333, 0.8333, 0.5573], ["C", 0.1667, 1.0, 0.5573], ["C", 0.3333, 0.3333, 0.5573], ["C", 0.5, 0.6667, 0.5573], ["C", 0.5, 0.1667, 0.5573], ["C", 0.6667, 0.5, 0.5573], ["C", 0.8333, 0.8333, 0.5573], ["C", 0.6667, 1.0, 0.5573], ["C", 0.8333, 0.3333, 0.5573], ["C", 0.0, 0.6667, 0.5573], ["C", 0.0, 0.1667, 0.5573], ["Si", 0.1667, 0.5, 0.5138], ["Si", 0.3333, 0.8333, 0.5138], ["Si", 0.1667, 1.0, 0.5138], ["Si", 0.3333, 0.3333, 0.5138], ["Si", 0.5, 0.6667, 0.5138], ["Si", 0.5, 0.1667, 0.5138], ["Si", 0.6667, 0.5, 0.5138], ["Si", 0.8333, 0.8333, 0.5138], ["Si", 0.6667, 1.0, 0.5138], ["Si", 0.8333, 0.3333, 0.5138], ["Si", 0.0, 0.6667, 0.5138], ["Si", 0.0, 0.1667, 0.5138], ["C", 0.1667, 0.6667, 0.4993], ["C", 0.3333, 0.0, 0.4993], ["C", 0.1667, 0.1667, 0.4993], ["C", 0.3333, 0.5, 0.4993], ["C", 0.5, 0.8333, 0.4993], ["C", 0.5, 0.3333, 0.4993], ["C", 0.6667, 0.6667, 0.4993], ["C", 0.8333, 0.0, 0.4993], ["C", 0.6667, 0.1667, 0.4993], ["C", 0.8333, 0.5, 0.4993], ["C", 0.0, 0.8333, 0.4993], ["C", 0.0, 0.3333, 0.4993], ["Si", 0.1667, 0.6667, 0.4559], ["Si", 0.3333, 0.0, 0.4559], ["Si", 0.1667, 0.1667, 0.4559], ["Si", 0.3333, 0.5, 0.4559], ["Si", 0.5, 0.8333, 0.4559], ["Si", 0.5, 0.3333, 0.4559], ["Si", 0.6667, 0.6667, 0.4559], ["Si", 0.8333, 0.0, 0.4559], ["Si", 0.6667, 0.1667, 0.4559], ["Si", 0.8333, 0.5, 0.4559], ["Si", 0.0, 0.8333, 0.4559], ["Si", 0.0, 0.3333, 0.4559], ["C", 1.0, 0.5, 0.4416], ["C", 0.1667, 0.8333, 0.4416], ["C", 0.0, 0.0, 0.4416], ["C", 0.1667, 0.3333, 0.4416], ["C", 0.3333, 0.6667, 0.4416], ["C", 0.3333, 0.1667, 0.4416], ["C", 0.5, 0.5, 0.4416], ["C", 0.6667, 0.8333, 0.4416], ["C", 0.5, 1.0, 0.4416], ["C", 0.6667, 0.3333, 0.4416], ["C", 0.8333, 0.6667, 0.4416], ["C", 0.8333, 0.1667, 0.4416], ["Si", 1.0, 0.5, 0.3981], ["Si", 0.1667, 0.8333, 0.3981], ["Si", 0.0, 0.0, 0.3981], ["Si", 0.1667, 0.3333, 0.3981], ["Si", 0.3333, 0.6667, 0.3981], ["Si", 0.3333, 0.1667, 0.3981], ["Si", 0.5, 0.5, 0.3981], ["Si", 0.6667, 0.8333, 0.3981], ["Si", 0.5, 1.0, 0.3981], ["Si", 0.6667, 0.3333, 0.3981], ["Si", 0.8333, 0.6667, 0.3981], ["Si", 0.8333, 0.1667, 0.3981], ["C", 0.1667, 0.6667, 0.3836], ["C", 0.3333, 0.0, 0.3836], ["C", 0.1667, 0.1667, 0.3836], ["C", 0.3333, 0.5, 0.3836], ["C", 0.5, 0.8333, 0.3836], ["C", 0.5, 0.3333, 0.3836], ["C", 0.6667, 0.6667, 0.3836], ["C", 0.8333, 0.0, 0.3836], ["C", 0.6667, 0.1667, 0.3836], ["C", 0.8333, 0.5, 0.3836], ["C", 0.0, 0.8333, 0.3836], ["C", 0.0, 0.3333, 0.3836], ["H", 0.1667, 0.6667, 0.3591], ["H", 0.3333, 0.0, 0.3591], ["H", 0.1667, 0.1667, 0.3591], ["H", 0.3333, 0.5, 0.3591], ["H", 0.5, 0.8333, 0.3591], ["H", 0.5, 0.3333, 0.3591], ["H", 0.6667, 0.6667, 0.3591], ["H", 0.8333, 0.0, 0.3591], ["H", 0.6667, 0.1667, 0.3591], ["H", 0.8333, 0.5, 0.3591], ["H", 0.0, 0.8333, 0.3591], ["H", 0.0, 0.3333, 0.3591], ["Si", 0.9984, 0.5053, 1.0], ["Si", 0.1676, 0.8356, 0.0012], ["Si", 0.998, 0.0017, 0.9994], ["Si", 0.164, 0.3322, 0.0002], ["Si", 0.3275, 0.6632, 0.0002], ["Si", 0.3304, 0.1657, 0.9977], ["Si", 0.493, 0.5002, 0.9999], ["Si", 0.6614, 0.8343, 0.0002], ["Si", 0.4991, 0.0033, 0.0005], ["Si", 0.6653, 0.3362, 0.9994], ["Si", 0.8325, 0.6697, 0.0004], ["Si", 0.8327, 0.1703, 0.9997], ["C", 0.1649, 0.6675, 0.015], ["C", 0.3329, 0.0032, 0.0145], ["C", 0.1654, 0.1662, 0.0138], ["C", 0.329, 0.4991, 0.015], ["C", 0.4949, 0.8329, 0.0143], ["C", 0.497, 0.3334, 0.0132], ["C", 0.6638, 0.6674, 0.0138], ["C", 0.831, 0.0017, 0.0139], ["C", 0.6667, 0.1703, 0.0142], ["C", 0.8307, 0.5019, 0.0145], ["C", 0.9988, 0.8357, 0.0144], ["C", 0.9986, 0.3364, 0.0139], ["Si", 0.1665, 0.6666, 0.0581], ["Si", 0.3333, 0.001, 0.0578], ["Si", 0.1668, 0.1664, 0.0574], ["Si", 0.3326, 0.4997, 0.058], ["Si", 0.4989, 0.8331, 0.0578], ["Si", 0.4993, 0.333, 0.0572], ["Si", 0.6662, 0.6667, 0.0576], ["Si", 0.8331, 0.0004, 0.0576], ["Si", 0.6669, 0.1676, 0.0577], ["Si", 0.8327, 0.5001, 0.0578], ["Si", 0.9997, 0.8339, 0.0578], ["Si", 0.9998, 0.3339, 0.0576], ["C", 0.1667, 0.5, 0.0722], ["C", 0.3333, 0.8333, 0.0722], ["C", 0.1667, 1.0, 0.0722], ["C", 0.3333, 0.3333, 0.0722], ["C", 0.5, 0.6667, 0.0722], ["C", 0.5, 0.1667, 0.0722], ["C", 0.6667, 0.5, 0.0722], ["C", 0.8333, 0.8333, 0.0722], ["C", 0.6667, 1.0, 0.0722], ["C", 0.8333, 0.3333, 0.0722], ["C", 0.0, 0.6667, 0.0722], ["C", 0.0, 0.1667, 0.0722], ["Si", 0.1667, 0.5, 0.1157], ["Si", 0.3333, 0.8333, 0.1157], ["Si", 0.1667, 1.0, 0.1157], ["Si", 0.3333, 0.3333, 0.1157], ["Si", 0.5, 0.6667, 0.1157], ["Si", 0.5, 0.1667, 0.1157], ["Si", 0.6667, 0.5, 0.1157], ["Si", 0.8333, 0.8333, 0.1157], ["Si", 0.6667, 1.0, 0.1157], ["Si", 0.8333, 0.3333, 0.1157], ["Si", 0.0, 0.6667, 0.1157], ["Si", 0.0, 0.1667, 0.1157], ["C", 0.1667, 0.6667, 0.1302], ["C", 0.3333, 0.0, 0.1302], ["C", 0.1667, 0.1667, 0.1302], ["C", 0.3333, 0.5, 0.1302], ["C", 0.5, 0.8333, 0.1302], ["C", 0.5, 0.3333, 0.1302], ["C", 0.6667, 0.6667, 0.1302], ["C", 0.8333, 0.0, 0.1302], ["C", 0.6667, 0.1667, 0.1302], ["C", 0.8333, 0.5, 0.1302], ["C", 0.0, 0.8333, 0.1302], ["C", 0.0, 0.3333, 0.1302], ["Si", 0.1667, 0.6667, 0.1735], ["Si", 0.3333, 0.0, 0.1735], ["Si", 0.1667, 0.1667, 0.1735], ["Si", 0.3333, 0.5, 0.1735], ["Si", 0.5, 0.8333, 0.1735], ["Si", 0.5, 0.3333, 0.1735], ["Si", 0.6667, 0.6667, 0.1735], ["Si", 0.8333, 0.0, 0.1735], ["Si", 0.6667, 0.1667, 0.1735], ["Si", 0.8333, 0.5, 0.1735], ["Si", 0.0, 0.8333, 0.1735], ["Si", 0.0, 0.3333, 0.1735], ["C", 1.0, 0.5, 0.1878], ["C", 0.1667, 0.8333, 0.1878], ["C", 0.0, 0.0, 0.1878], ["C", 0.1667, 0.3333, 0.1878], ["C", 0.3333, 0.6667, 0.1878], ["C", 0.3333, 0.1667, 0.1878], ["C", 0.5, 0.5, 0.1878], ["C", 0.6667, 0.8333, 0.1878], ["C", 0.5, 1.0, 0.1878], ["C", 0.6667, 0.3333, 0.1878], ["C", 0.8333, 0.6667, 0.1878], ["C", 0.8333, 0.1667, 0.1878], ["Si", 1.0, 0.5, 0.2313], ["Si", 0.1667, 0.8333, 0.2313], ["Si", 0.0, 0.0, 0.2313], ["Si", 0.1667, 0.3333, 0.2313], ["Si", 0.3333, 0.6667, 0.2313], ["Si", 0.3333, 0.1667, 0.2313], ["Si", 0.5, 0.5, 0.2313], ["Si", 0.6667, 0.8333, 0.2313], ["Si", 0.5, 1.0, 0.2313], ["Si", 0.6667, 0.3333, 0.2313], ["Si", 0.8333, 0.6667, 0.2313], ["Si", 0.8333, 0.1667, 0.2313], ["C", 0.1667, 0.6667, 0.2458], ["C", 0.3333, 0.0, 0.2458], ["C", 0.1667, 0.1667, 0.2458], ["C", 0.3333, 0.5, 0.2458], ["C", 0.5, 0.8333, 0.2458], ["C", 0.5, 0.3333, 0.2458], ["C", 0.6667, 0.6667, 0.2458], ["C", 0.8333, 0.0, 0.2458], ["C", 0.6667, 0.1667, 0.2458], ["C", 0.8333, 0.5, 0.2458], ["C", 0.0, 0.8333, 0.2458], ["C", 0.0, 0.3333, 0.2458], ["H", 0.1667, 0.6667, 0.2704], ["H", 0.3333, 0.0, 0.2704], ["H", 0.1667, 0.1667, 0.2704], ["H", 0.3333, 0.5, 0.2704], ["H", 0.5, 0.8333, 0.2704], ["H", 0.5, 0.3333, 0.2704], ["H", 0.6667, 0.6667, 0.2704], ["H", 0.8333, 0.0, 0.2704], ["H", 0.6667, 0.1667, 0.2704], ["H", 0.8333, 0.5, 0.2704], ["H", 0.0, 0.8333, 0.2704], ["H", 0.0, 0.3333, 0.2704], ["O", 0.6896, 0.2013, 0.9072], ["O", 0.4247, 0.9592, 0.9079], ["O", 0.8321, 0.1729, 0.6664], ["Sc", 0.8522, 0.348, 0.9327], ["O", 0.5737, 0.7148, 0.7183], ["O", 0.8179, 0.7288, 0.8502], ["O", 0.6682, 0.3416, 0.9608], ["Sc", 0.5264, 0.2038, 0.6995], ["O", 0.8258, 0.5687, 0.7893], ["O", 0.2672, 0.3236, 0.9043], ["O", 0.3949, 0.6522, 0.9041], ["O", 0.3147, 0.1112, 0.8942], ["Sc", 0.6241, 0.0505, 0.8747], ["O", 0.7146, 0.9203, 0.8535], ["O", 0.1655, 0.8303, 0.964], ["O", 0.7791, 0.9836, 0.718], ["O", 0.0127, 0.529, 0.6685], ["O", 0.3484, 0.7033, 0.6683], ["O", 0.4746, 0.4948, 0.6672], ["Sc", 0.9536, 0.7166, 0.8225], ["O", 0.9933, 0.0063, 0.9615], ["Sc", 0.6455, 0.525, 0.9377], ["Hf", 0.5613, 0.7178, 0.8744], ["O", 0.5102, 0.0154, 0.6683], ["O", 0.4613, 0.7179, 0.831], ["Sc", 0.725, 0.5297, 0.8737], ["Hf", 0.1023, 0.4469, 0.7566], ["O", 0.162, 0.7045, 0.9026], ["O", 0.4708, 0.5116, 0.8572], ["Hf", 0.2526, 0.9002, 0.8789], ["Hf", 0.7539, 0.2038, 0.7518], ["O", 0.9643, 0.0694, 0.903], ["Sc", 0.6484, 0.9025, 0.809], ["O", 0.4838, 0.5023, 0.9624], ["Hf", 0.5617, 0.8916, 0.6984], ["O", 0.9928, 0.5173, 0.9624], ["Sc", 0.9662, 0.1588, 0.6951], ["O", 0.6816, 0.6621, 0.9024], ["Hf", 0.0524, 0.5344, 0.8714], ["O", 0.9907, 0.8795, 0.7859], ["O", 0.138, 0.3155, 0.7878], ["Sc", 0.3307, 0.7989, 0.8154], ["Sc", 0.6247, 0.4496, 0.7548], ["O", 0.5026, 0.0103, 0.9631], ["Sc", 0.3673, 0.9486, 0.7511], ["O", 0.9948, 0.0773, 0.8293], ["Sc", 0.8358, 0.496, 0.6944], ["O", 0.9569, 0.8841, 0.7249], ["O", 0.2772, 0.4963, 0.7291], ["Sc", 0.3337, 0.4709, 0.8143], ["O", 0.1522, 0.7183, 0.8436], ["O", 0.8367, 0.1766, 0.9615], ["O", 0.8092, 0.0813, 0.7838], ["Hf", 0.9679, 0.2434, 0.8179], ["O", 0.1565, 0.3307, 0.6678], ["O", 0.6798, 0.7933, 0.7765], ["O", 0.7707, 0.2063, 0.8382], ["Sc", 0.7713, 0.7721, 0.6981], ["Hf", 0.4623, 0.6801, 0.7574], ["Hf", 0.1683, 0.0524, 0.8096], ["O", 0.4864, 0.3665, 0.721], ["O", 0.9485, 0.2723, 0.7316], ["Hf", 0.2444, 0.4708, 0.928], ["O", 0.7799, 0.6112, 0.7268], ["O", 0.4698, 0.5116, 0.779], ["O", 0.0511, 0.4149, 0.9093], ["O", 0.4294, 0.9551, 0.8494], ["Sc", 0.4692, 0.832, 0.9359], ["O", 0.5778, 0.059, 0.7275], ["Sc", 0.1541, 0.1089, 0.9256], ["O", 0.3319, 0.1719, 0.6693], ["Sc", 0.8601, 0.9475, 0.7587], ["O", 0.3276, 0.1571, 0.9596], ["O", 0.6203, 0.2633, 0.7788], ["O", 0.7199, 0.3407, 0.725], ["Sc", 0.8177, 0.0024, 0.9366], ["Hf", 0.3258, 0.3769, 0.6999], ["O", 0.3016, 0.2508, 0.8282], ["O", 0.1142, 0.9349, 0.8467], ["O", 0.1651, 0.3288, 0.9627], ["Hf", 0.7407, 0.3605, 0.8155], ["O", 0.9117, 0.3628, 0.7867], ["Hf", 0.161, 0.9992, 0.7017], ["O", 0.8843, 0.5176, 0.8468], ["O", 0.2618, 0.6074, 0.7848], ["O", 0.9966, 0.9997, 0.6683], ["O", 0.0631, 0.8845, 0.9068], ["O", 0.5962, 0.352, 0.846], ["Sc", 0.9255, 0.9422, 0.8662], ["O", 0.1631, 0.8348, 0.7291], ["O", 0.3784, 0.7873, 0.7258], ["O", 0.8366, 0.6696, 0.9621], ["Sc", 0.1897, 0.6936, 0.698], ["O", 0.6714, 0.3459, 0.6665], ["O", 0.1078, 0.4177, 0.8441], ["Sc", 0.9675, 0.7193, 0.7505], ["O", 0.5578, 0.3706, 0.9053], ["O", 0.3492, 0.0893, 0.7249], ["Hf", 0.4016, 0.3068, 0.8706], ["O", 0.0262, 0.5652, 0.7317], ["O", 0.4857, 0.8785, 0.781], ["Hf", 0.0174, 0.7136, 0.9333], ["O", 0.1546, 0.1803, 0.716], ["O", 0.6411, 0.9094, 0.9065], ["O", 0.6535, 0.8413, 0.9627], ["O", 0.8686, 0.5308, 0.9073], ["O", 0.1678, 0.8463, 0.6691], ["O", 0.2734, 0.9504, 0.7931], ["Sc", 0.4946, 0.1582, 0.9294], ["O", 0.3211, 0.6508, 0.9623], ["O", 0.8279, 0.662, 0.6674], ["O", 0.6696, 0.8391, 0.6653]]}, "structure_after_r2scan": {"lattice_angstrom": [[9.228, 5.328, 0.0], [-9.228, 5.328, 0.0], [0.0, 0.0, 43.537]], "sites_fractional": [["Si", 0.0042, 0.5037, 0.63], ["Si", 0.1678, 0.8344, 0.6301], ["Si", 0.0, 0.9985, 0.6297], ["Si", 0.1652, 0.3333, 0.6301], ["Si", 0.3382, 0.6723, 0.6304], ["Si", 0.334, 0.1675, 0.6305], ["Si", 0.496, 0.4982, 0.6301], ["Si", 0.6691, 0.8335, 0.6277], ["Si", 0.5029, 0.002, 0.6299], ["Si", 0.6674, 0.3343, 0.6285], ["Si", 0.8327, 0.6641, 0.6292], ["Si", 0.8331, 0.1676, 0.6294], ["C", 0.1698, 0.6696, 0.6157], ["C", 0.3346, 0.001, 0.6161], ["C", 0.1673, 0.1667, 0.6158], ["C", 0.3317, 0.5017, 0.6158], ["C", 0.5029, 0.8361, 0.6149], ["C", 0.4995, 0.3332, 0.6154], ["C", 0.6658, 0.6642, 0.6152], ["C", 0.8356, 0.0012, 0.6148], ["C", 0.6669, 0.1675, 0.6149], ["C", 0.8357, 0.5002, 0.615], ["C", 0.0002, 0.8323, 0.6156], ["C", 0.0006, 0.3353, 0.6156], ["Si", 0.1673, 0.6671, 0.572], ["Si", 0.3336, 0.0003, 0.5721], ["Si", 0.1668, 0.1666, 0.5721], ["Si", 0.3327, 0.5004, 0.5721], ["Si", 0.5002, 0.8338, 0.5716], ["Si", 0.4994, 0.333, 0.5719], ["Si", 0.6662, 0.6657, 0.5717], ["Si", 0.8341, 0.0004, 0.5716], ["Si", 0.6665, 0.1665, 0.5716], ["Si", 0.8339, 0.4999, 0.5717], ["Si", 0.0, 0.8331, 0.5719], ["Si", 0.0002, 0.3339, 0.572], ["C", 0.1667, 0.5, 0.5573], ["C", 0.3333, 0.8333, 0.5573], ["C", 0.1667, 1.0, 0.5573], ["C", 0.3333, 0.3333, 0.5573], ["C", 0.5, 0.6667, 0.5573], ["C", 0.5, 0.1667, 0.5573], ["C", 0.6667, 0.5, 0.5573], ["C", 0.8333, 0.8333, 0.5573], ["C", 0.6667, 1.0, 0.5573], ["C", 0.8333, 0.3333, 0.5573], ["C", 0.0, 0.6667, 0.5573], ["C", 0.0, 0.1667, 0.5573], ["Si", 0.1667, 0.5, 0.5138], ["Si", 0.3333, 0.8333, 0.5138], ["Si", 0.1667, 1.0, 0.5138], ["Si", 0.3333, 0.3333, 0.5138], ["Si", 0.5, 0.6667, 0.5138], ["Si", 0.5, 0.1667, 0.5138], ["Si", 0.6667, 0.5, 0.5138], ["Si", 0.8333, 0.8333, 0.5138], ["Si", 0.6667, 1.0, 0.5138], ["Si", 0.8333, 0.3333, 0.5138], ["Si", 0.0, 0.6667, 0.5138], ["Si", 0.0, 0.1667, 0.5138], ["C", 0.1667, 0.6667, 0.4993], ["C", 0.3333, 0.0, 0.4993], ["C", 0.1667, 0.1667, 0.4993], ["C", 0.3333, 0.5, 0.4993], ["C", 0.5, 0.8333, 0.4993], ["C", 0.5, 0.3333, 0.4993], ["C", 0.6667, 0.6667, 0.4993], ["C", 0.8333, 0.0, 0.4993], ["C", 0.6667, 0.1667, 0.4993], ["C", 0.8333, 0.5, 0.4993], ["C", 0.0, 0.8333, 0.4993], ["C", 0.0, 0.3333, 0.4993], ["Si", 0.1667, 0.6667, 0.4559], ["Si", 0.3333, 0.0, 0.4559], ["Si", 0.1667, 0.1667, 0.4559], ["Si", 0.3333, 0.5, 0.4559], ["Si", 0.5, 0.8333, 0.4559], ["Si", 0.5, 0.3333, 0.4559], ["Si", 0.6667, 0.6667, 0.4559], ["Si", 0.8333, 0.0, 0.4559], ["Si", 0.6667, 0.1667, 0.4559], ["Si", 0.8333, 0.5, 0.4559], ["Si", 0.0, 0.8333, 0.4559], ["Si", 0.0, 0.3333, 0.4559], ["C", 1.0, 0.5, 0.4416], ["C", 0.1667, 0.8333, 0.4416], ["C", 0.0, 0.0, 0.4416], ["C", 0.1667, 0.3333, 0.4416], ["C", 0.3333, 0.6667, 0.4416], ["C", 0.3333, 0.1667, 0.4416], ["C", 0.5, 0.5, 0.4416], ["C", 0.6667, 0.8333, 0.4416], ["C", 0.5, 1.0, 0.4416], ["C", 0.6667, 0.3333, 0.4416], ["C", 0.8333, 0.6667, 0.4416], ["C", 0.8333, 0.1667, 0.4416], ["Si", 1.0, 0.5, 0.3981], ["Si", 0.1667, 0.8333, 0.3981], ["Si", 0.0, 0.0, 0.3981], ["Si", 0.1667, 0.3333, 0.3981], ["Si", 0.3333, 0.6667, 0.3981], ["Si", 0.3333, 0.1667, 0.3981], ["Si", 0.5, 0.5, 0.3981], ["Si", 0.6667, 0.8333, 0.3981], ["Si", 0.5, 1.0, 0.3981], ["Si", 0.6667, 0.3333, 0.3981], ["Si", 0.8333, 0.6667, 0.3981], ["Si", 0.8333, 0.1667, 0.3981], ["C", 0.1667, 0.6667, 0.3836], ["C", 0.3333, 0.0, 0.3836], ["C", 0.1667, 0.1667, 0.3836], ["C", 0.3333, 0.5, 0.3836], ["C", 0.5, 0.8333, 0.3836], ["C", 0.5, 0.3333, 0.3836], ["C", 0.6667, 0.6667, 0.3836], ["C", 0.8333, 0.0, 0.3836], ["C", 0.6667, 0.1667, 0.3836], ["C", 0.8333, 0.5, 0.3836], ["C", 0.0, 0.8333, 0.3836], ["C", 0.0, 0.3333, 0.3836], ["H", 0.1667, 0.6667, 0.3591], ["H", 0.3333, 0.0, 0.3591], ["H", 0.1667, 0.1667, 0.3591], ["H", 0.3333, 0.5, 0.3591], ["H", 0.5, 0.8333, 0.3591], ["H", 0.5, 0.3333, 0.3591], ["H", 0.6667, 0.6667, 0.3591], ["H", 0.8333, 0.0, 0.3591], ["H", 0.6667, 0.1667, 0.3591], ["H", 0.8333, 0.5, 0.3591], ["H", 0.0, 0.8333, 0.3591], ["H", 0.0, 0.3333, 0.3591], ["Si", 0.9995, 0.5025, 0.0001], ["Si", 0.168, 0.8331, 0.0009], ["Si", 0.9991, 0.9991, 0.9994], ["Si", 0.1646, 0.3299, 0.0005], ["Si", 0.3285, 0.6606, 0.0001], ["Si", 0.3315, 0.163, 0.9976], ["Si", 0.4942, 0.4978, 0.9994], ["Si", 0.6629, 0.832, 0.0002], ["Si", 0.4996, 0.9998, 0.0004], ["Si", 0.6661, 0.3325, 0.9994], ["Si", 0.8335, 0.6671, 0.0002], ["Si", 0.8337, 0.1673, 0.9999], ["C", 0.166, 0.6657, 0.0148], ["C", 0.3336, 0.0004, 0.0143], ["C", 0.1663, 0.164, 0.0137], ["C", 0.3304, 0.497, 0.0148], ["C", 0.496, 0.8304, 0.0142], ["C", 0.498, 0.3314, 0.0129], ["C", 0.6647, 0.6651, 0.0135], ["C", 0.8322, 0.9994, 0.0139], ["C", 0.6671, 0.167, 0.0141], ["C", 0.8314, 0.4994, 0.0143], ["C", 0.9996, 0.8333, 0.0142], ["C", 0.9992, 0.3341, 0.014], ["Si", 0.1666, 0.6663, 0.0579], ["Si", 0.3334, 0.0004, 0.0576], ["Si", 0.167, 0.1659, 0.0574], ["Si", 0.3329, 0.4995, 0.0579], ["Si", 0.4988, 0.8326, 0.0577], ["Si", 0.4993, 0.3326, 0.0571], ["Si", 0.6662, 0.6662, 0.0575], ["Si", 0.8332, 1.0, 0.0576], ["Si", 0.6669, 0.167, 0.0576], ["Si", 0.8327, 0.4997, 0.0577], ["Si", 0.9998, 0.8335, 0.0577], ["Si", 0.9997, 0.3336, 0.0576], ["C", 0.1667, 0.5, 0.0722], ["C", 0.3333, 0.8333, 0.0722], ["C", 0.1667, 1.0, 0.0722], ["C", 0.3333, 0.3333, 0.0722], ["C", 0.5, 0.6667, 0.0722], ["C", 0.5, 0.1667, 0.0722], ["C", 0.6667, 0.5, 0.0722], ["C", 0.8333, 0.8333, 0.0722], ["C", 0.6667, 1.0, 0.0722], ["C", 0.8333, 0.3333, 0.0722], ["C", 0.0, 0.6667, 0.0722], ["C", 0.0, 0.1667, 0.0722], ["Si", 0.1667, 0.5, 0.1157], ["Si", 0.3333, 0.8333, 0.1157], ["Si", 0.1667, 1.0, 0.1157], ["Si", 0.3333, 0.3333, 0.1157], ["Si", 0.5, 0.6667, 0.1157], ["Si", 0.5, 0.1667, 0.1157], ["Si", 0.6667, 0.5, 0.1157], ["Si", 0.8333, 0.8333, 0.1157], ["Si", 0.6667, 1.0, 0.1157], ["Si", 0.8333, 0.3333, 0.1157], ["Si", 0.0, 0.6667, 0.1157], ["Si", 0.0, 0.1667, 0.1157], ["C", 0.1667, 0.6667, 0.1302], ["C", 0.3333, 0.0, 0.1302], ["C", 0.1667, 0.1667, 0.1302], ["C", 0.3333, 0.5, 0.1302], ["C", 0.5, 0.8333, 0.1302], ["C", 0.5, 0.3333, 0.1302], ["C", 0.6667, 0.6667, 0.1302], ["C", 0.8333, 0.0, 0.1302], ["C", 0.6667, 0.1667, 0.1302], ["C", 0.8333, 0.5, 0.1302], ["C", 0.0, 0.8333, 0.1302], ["C", 0.0, 0.3333, 0.1302], ["Si", 0.1667, 0.6667, 0.1735], ["Si", 0.3333, 0.0, 0.1735], ["Si", 0.1667, 0.1667, 0.1735], ["Si", 0.3333, 0.5, 0.1735], ["Si", 0.5, 0.8333, 0.1735], ["Si", 0.5, 0.3333, 0.1735], ["Si", 0.6667, 0.6667, 0.1735], ["Si", 0.8333, 0.0, 0.1735], ["Si", 0.6667, 0.1667, 0.1735], ["Si", 0.8333, 0.5, 0.1735], ["Si", 0.0, 0.8333, 0.1735], ["Si", 0.0, 0.3333, 0.1735], ["C", 1.0, 0.5, 0.1878], ["C", 0.1667, 0.8333, 0.1878], ["C", 0.0, 0.0, 0.1878], ["C", 0.1667, 0.3333, 0.1878], ["C", 0.3333, 0.6667, 0.1878], ["C", 0.3333, 0.1667, 0.1878], ["C", 0.5, 0.5, 0.1878], ["C", 0.6667, 0.8333, 0.1878], ["C", 0.5, 1.0, 0.1878], ["C", 0.6667, 0.3333, 0.1878], ["C", 0.8333, 0.6667, 0.1878], ["C", 0.8333, 0.1667, 0.1878], ["Si", 1.0, 0.5, 0.2313], ["Si", 0.1667, 0.8333, 0.2313], ["Si", 0.0, 0.0, 0.2313], ["Si", 0.1667, 0.3333, 0.2313], ["Si", 0.3333, 0.6667, 0.2313], ["Si", 0.3333, 0.1667, 0.2313], ["Si", 0.5, 0.5, 0.2313], ["Si", 0.6667, 0.8333, 0.2313], ["Si", 0.5, 1.0, 0.2313], ["Si", 0.6667, 0.3333, 0.2313], ["Si", 0.8333, 0.6667, 0.2313], ["Si", 0.8333, 0.1667, 0.2313], ["C", 0.1667, 0.6667, 0.2458], ["C", 0.3333, 0.0, 0.2458], ["C", 0.1667, 0.1667, 0.2458], ["C", 0.3333, 0.5, 0.2458], ["C", 0.5, 0.8333, 0.2458], ["C", 0.5, 0.3333, 0.2458], ["C", 0.6667, 0.6667, 0.2458], ["C", 0.8333, 0.0, 0.2458], ["C", 0.6667, 0.1667, 0.2458], ["C", 0.8333, 0.5, 0.2458], ["C", 0.0, 0.8333, 0.2458], ["C", 0.0, 0.3333, 0.2458], ["H", 0.1667, 0.6667, 0.2704], ["H", 0.3333, 0.0, 0.2704], ["H", 0.1667, 0.1667, 0.2704], ["H", 0.3333, 0.5, 0.2704], ["H", 0.5, 0.8333, 0.2704], ["H", 0.5, 0.3333, 0.2704], ["H", 0.6667, 0.6667, 0.2704], ["H", 0.8333, 0.0, 0.2704], ["H", 0.6667, 0.1667, 0.2704], ["H", 0.8333, 0.5, 0.2704], ["H", 0.0, 0.8333, 0.2704], ["H", 0.0, 0.3333, 0.2704], ["O", 0.6956, 0.1902, 0.9074], ["O", 0.4297, 0.9494, 0.9076], ["O", 0.8339, 0.1656, 0.6665], ["Sc", 0.8558, 0.3409, 0.9331], ["O", 0.5724, 0.7004, 0.7176], ["O", 0.8278, 0.712, 0.8501], ["O", 0.6695, 0.3342, 0.9607], ["Sc", 0.5306, 0.1885, 0.699], ["O", 0.8341, 0.5522, 0.7897], ["O", 0.2711, 0.3116, 0.9048], ["O", 0.3958, 0.6427, 0.9035], ["O", 0.3162, 0.0967, 0.8939], ["Sc", 0.6318, 0.0394, 0.8746], ["O", 0.7199, 0.9021, 0.8532], ["O", 0.1653, 0.8277, 0.9636], ["O", 0.7813, 0.9678, 0.7178], ["O", 0.0128, 0.5213, 0.6681], ["O", 0.3503, 0.6972, 0.6681], ["O", 0.4761, 0.4858, 0.6671], ["Sc", 0.9631, 0.7013, 0.8225], ["O", 0.9946, 0.0015, 0.9614], ["Sc", 0.6496, 0.5134, 0.9375], ["Hf", 0.5624, 0.7036, 0.8742], ["O", 0.5116, 0.0064, 0.6682], ["O", 0.4676, 0.7014, 0.8299], ["Sc", 0.7297, 0.5141, 0.8738], ["Hf", 0.1065, 0.43, 0.7563], ["O", 0.1612, 0.6922, 0.9021], ["O", 0.471, 0.4963, 0.8569], ["Hf", 0.2577, 0.8863, 0.8787], ["Hf", 0.7568, 0.1887, 0.7516], ["O", 0.9667, 0.0576, 0.9024], ["Sc", 0.6537, 0.8837, 0.8086], ["O", 0.4863, 0.4977, 0.9615], ["Hf", 0.559, 0.8766, 0.6978], ["O", 0.9956, 0.5132, 0.9623], ["Sc", 0.9684, 0.1472, 0.6943], ["O", 0.6811, 0.6468, 0.9014], ["Hf", 0.0642, 0.52, 0.8705], ["O", 0.996, 0.8634, 0.7856], ["O", 0.1413, 0.2955, 0.787], ["Sc", 0.3377, 0.7845, 0.8149], ["Sc", 0.6262, 0.4323, 0.7549], ["O", 0.5036, 0.0027, 0.9628], ["Sc", 0.3683, 0.9323, 0.7507], ["O", 0.9982, 0.0585, 0.8288], ["Sc", 0.8347, 0.4832, 0.6938], ["O", 0.9569, 0.8663, 0.7244], ["O", 0.2818, 0.4784, 0.7291], ["Sc", 0.3389, 0.4542, 0.8143], ["O", 0.1598, 0.703, 0.843], ["O", 0.8391, 0.1713, 0.9616], ["O", 0.8126, 0.0654, 0.7837], ["Hf", 0.9746, 0.2271, 0.8174], ["O", 0.1582, 0.3223, 0.6679], ["O", 0.6855, 0.7772, 0.7753], ["O", 0.7779, 0.191, 0.8382], ["Sc", 0.769, 0.7578, 0.6983], ["Hf", 0.4639, 0.663, 0.757], ["Hf", 0.1725, 0.0371, 0.8093], ["O", 0.4892, 0.3495, 0.721], ["O", 0.9516, 0.2563, 0.7316], ["Hf", 0.2512, 0.4614, 0.9285], ["O", 0.7795, 0.5943, 0.7269], ["O", 0.475, 0.4954, 0.7784], ["O", 0.0566, 0.406, 0.9093], ["O", 0.436, 0.9379, 0.8494], ["Sc", 0.4746, 0.8241, 0.936], ["O", 0.58, 0.0436, 0.7275], ["Sc", 0.1558, 0.0953, 0.9254], ["O", 0.3335, 0.1659, 0.6691], ["Sc", 0.8662, 0.9352, 0.7583], ["O", 0.3301, 0.1522, 0.9594], ["O", 0.6261, 0.2482, 0.7789], ["O", 0.7241, 0.3245, 0.7245], ["Sc", 0.8215, 0.9978, 0.9365], ["Hf", 0.3292, 0.3594, 0.6991], ["O", 0.3055, 0.2349, 0.8283], ["O", 0.1205, 0.919, 0.8462], ["O", 0.165, 0.3256, 0.9631], ["Hf", 0.7472, 0.3451, 0.8158], ["O", 0.9176, 0.3466, 0.7868], ["Hf", 0.1602, 0.984, 0.7012], ["O", 0.8919, 0.4995, 0.8478], ["O", 0.2657, 0.5899, 0.7846], ["O", 0.9995, 0.992, 0.6679], ["O", 0.0634, 0.873, 0.9062], ["O", 0.6014, 0.3382, 0.8458], ["Sc", 0.9311, 0.9248, 0.8665], ["O", 0.1629, 0.8199, 0.7288], ["O", 0.3767, 0.7709, 0.7256], ["O", 0.8376, 0.6647, 0.9618], ["Sc", 0.189, 0.6812, 0.6975], ["O", 0.6709, 0.3372, 0.6663], ["O", 0.1194, 0.4042, 0.8432], ["Sc", 0.9685, 0.7023, 0.7506], ["O", 0.5591, 0.3562, 0.9051], ["O", 0.3514, 0.0717, 0.7236], ["Hf", 0.4038, 0.2933, 0.871], ["O", 0.0308, 0.55, 0.7319], ["O", 0.4906, 0.8619, 0.7804], ["Hf", 0.0189, 0.7027, 0.9335], ["O", 0.1555, 0.1647, 0.7156], ["O", 0.6452, 0.8984, 0.9061], ["O", 0.6566, 0.8386, 0.9626], ["O", 0.8619, 0.519, 0.9093], ["O", 0.169, 0.8378, 0.6685], ["O", 0.2768, 0.9331, 0.7929], ["Sc", 0.497, 0.1475, 0.9295], ["O", 0.3239, 0.6468, 0.9621], ["O", 0.8282, 0.6531, 0.6672], ["O", 0.6717, 0.8309, 0.6653]]}, "definitions": "The barrier for holes is the channel's valence edge less the insulator's, and that for electrons is the insulator's conduction edge less the channel's. By our own rule, the glass's valence edge passes over one filled level for every 20 anions, which in oxides usually puts it 0.2 to 0.7 eV under the highest, and with nitrogen can put it further. Its conduction edge passes over up to as many empty levels that are spread over fewer than ten atoms.", "run_times": ["r²SCAN and HSE06 on the channel's crystal (8 atoms): 8 s on 16 vCPUs (Intel Xeon).", "melt, quench and vibrations of the glass with PET-MAD, 6 runs (108 atoms): 1,511 to 1,806 s each on 4 vCPUs (AMD EPYC).", "r²SCAN relaxation of the glass in the DFT code, 6 runs (108 atoms): 99 to 429 s each on 16 vCPUs (AMD EPYC).", "levels of the glass in the DFT code, once with HSE06 and twice with dielectric-dependent PBE0, 6 runs (108 atoms): 391 to 631 s each on 16 vCPUs (AMD EPYC).", "melt and quench of the insulator on the channel with PET-MAD, 10 runs (280 atoms): 1,026 to 1,794 s each on 16 vCPUs (AMD EPYC, Intel Xeon).", "r²SCAN relaxation of the stack in the DFT code, 10 runs (376 atoms): 230 to 771 s each on 16 vCPUs (AMD EPYC, Intel Xeon)."]}